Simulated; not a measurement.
{"formula": "BaSn2O3", "space_group": "C2", "property": "dielectric response", "method": {"name": "r²SCAN perturbation theory, at 0 K", "program": "dft", "known_error": "In our tests against measurements, in r²SCAN, electronic permittivities of main-group and closed-shell compounds were typically 4% too high (65 crystals), and static ones under 20 were 4% off (85, mostly measured at room temperature)."}, "notes": ["The indices and the reflectance, at normal incidence, hold well below the gap and above the vibrations, and the polarisability is by Clausius and Mossotti's relation. A single permittivity is a mean over directions, and the single index and the reflectance follow from the mean electronic permittivity. The principal indices are listed lowest first, and the birefringence is their spread.", "Tensors have x along a and y in the plane of a and b, and a Born tensor is that of the atom at its site's listed position, with a row for each direction of the field. An element's sites are numbered in the structure's order.", "The listed frequencies are harmonic, at Γ and transverse, with each degenerate set given once. Stability away from Γ wasn't calculated.", "The static permittivity is for a cell that keeps its shape, so it leaves out any part from a piezoelectric strain.", "The values leave out spin–orbit coupling.", "The remaining notes are on the crystal's structure and ground state.", "The gap in r²SCAN is typically 20 to 30% too narrow, by our tests."], "caution": "The crystal's structure or ground state is in some doubt; see the notes after the results.", "structure": {"cell": {"a": 10.731, "b": 5.851, "c": 8.148, "beta": 92.01}, "sites": [["Ba", "2a", 0, 0, 0], ["Ba", "2b", 0, -0.0066, 0.5], ["Sn", "4c", 0.1772, 0.5013, 0.7225], ["Sn", "4c", 0.1781, 0.4699, 0.1982], ["O", "4c", 0.1396, 0.8496, 0.7587], ["O", "4c", 0.1401, 0.1289, 0.2627], ["O", "4c", 0.163, 0.3767, 0.9549]], "relaxed_in": "r²SCAN", "starting_structure": "a calculated one from the Open Quantum Materials Database"}, "values": {"static_permittivity": 13.2, "electronic_permittivity": 4.98, "ionic_permittivity": 8.25, "refractive_index": 2.23, "principal_refractive_indices": [2.215, 2.227, 2.254], "birefringence": 0.039, "reflectance_below_the_gap": 0.145, "electronic_polarisability_Å3_per_formula_unit": 17.4, "static_permittivity_tensor": [[17.4, 0, -1.29], [0, 12.3, 0], [-1.29, 0, 9.99]], "electronic_permittivity_tensor": [[4.93, 0, 0.06], [0, 4.96, 0], [0.06, 0, 5.05]], "born_charges_e": [{"site": "Ba1", "mean": 2.71, "tensor": [[3.14, 0, 0.07], [0, 2.48, 0], [0.03, 0, 2.52]]}, {"site": "Ba2", "mean": 2.98, "tensor": [[3.02, 0, -0.09], [0, 2.25, 0], [-0.13, 0, 3.67]]}, {"site": "Sn1", "mean": 2.14, "tensor": [[1.82, 0.33, 0.08], [0.45, 2.73, -0.11], [-0.09, -0.29, 1.89]]}, {"site": "Sn2", "mean": 2.17, "tensor": [[1.52, -0.32, -0.01], [-0.47, 2.58, -0.18], [0.01, 0.07, 2.42]]}, {"site": "O1", "mean": -2.34, "tensor": [[-2.54, -0.19, -0.05], [-0.23, -2.96, -0.45], [-0.35, -0.08, -1.52]]}, {"site": "O2", "mean": -2.43, "tensor": [[-2.59, 0.13, -0.13], [0.34, -2.97, 0.36], [0.24, 0.4, -1.73]]}, {"site": "O3", "mean": -2.39, "tensor": [[-1.28, -0.05, 0.12], [0.07, -1.74, 0.21], [0.23, -0.36, -4.15]]}], "infrared_active_frequencies_cm-1": [44, 50, 64, 69, 76, 89, 92, 94, 114, 119, 138, 142, 149, 170, 188, 209, 214, 251, 262, 270, 301, 347, 351, 398, 401, 403, 409, 430, 447, 501, 540, 604, 633], "permittivity_that_each_adds": [2.51, 0.0, 0.43, 0.03, 0.38, 0.19, 0.01, 0.15, 0.95, 0.28, 0.08, 0.2, 0.18, 0.06, 0.02, 0.01, 0.01, 0.21, 0.01, 0.06, 0.16, 0.29, 0.28, 0.43, 0.05, 0.0, 0.0, 0.67, 0.22, 0.09, 0.0, 0.01, 0.29], "other_optical_frequencies_cm-1": [], "highest_polar_longitudinal_frequency_cm-1": 695}, "ground_state": {"method": "r²SCAN", "program": "dft", "energy_above_hull_meV_per_atom": 92, "magnetic_order": "none"}, "notes_on_the_results": {"notes": ["Of the 8.25 that the ions add to the mean permittivity, 2.51 comes from the vibration at 44 cm⁻¹ (kinetic energy 34% Ba, 33% O and 33% Sn), 0.95 from that at 114 cm⁻¹ (44% Ba, 31% Sn and 25% O) and 0.67 from that at 430 cm⁻¹ (90% O). The polar vibrations' mean frequency, weighted by what each adds and taken over inverse squares, is 71 cm⁻¹.", "The lowest optical vibration's kinetic energy is 34% Ba, 33% O and 33% Sn, and the highest one's 94% O.", "The remaining notes are on the crystal's structure and ground state.", "Another structure of this formula, one from OQMD in space group C2/c, lies 8 meV per atom below the crystal."]}, "run_times": {"this_property": ["r²SCAN DFPT Γ-point phonons, permittivity and Born charges with their ground state (12 atoms, 64 k-points, further k-points of its own for the field's response): 65 s on 16 vCPUs (AMD EPYC).", "r²SCAN DFPT Γ-point phonons with their ground state (12 atoms, 240 k-points): 87 s on 16 vCPUs (AMD EPYC).", "Together these used 41 vCPU-minutes."]}}